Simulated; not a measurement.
{"molecule": "TiF4(NMe3)", "what": "How tetrafluoro(trimethylamine)titanium ionises, takes up an electron and breaks into ions, in the gas", "formula": "C3H9F4NTi", "ligands": {"NMe3": "trimethylamine"}, "about": "Each species is calculated as one molecule in vacuum, in its lowest form found. Molecules are chosen to fill series, and some have never been made.", "series": ["The ions of MF4(NMe3), in the gas", "The ions of TiF4L (L neutral), in the gas", "Ions by the loss of F from MF4(NMe3), in the gas", "Ions by the loss of F from TiF4L (L neutral), in the gas", "Ions by the loss of NMe3 from MF4(NMe3), in the gas", "Ions by the loss of L from TiF4L (L neutral), in the gas"], "method": {"program": "PySCF 2.15.1, with density fitting. Our own code converges most of its orbitals, by direct minimisation, moves the atoms, and does some of its sums in a faster order.", "structures": "Relaxed in ωB97X-D3(BJ) and def2-TZVP (def2-SVP on C and H past 12 atoms), with core potentials beyond Kr, and with diffuse s and p functions for an anion. Differences of its forces gave the harmonic vibrations. Hirshfeld's charges and spins rest on spherical, spin-restricted Hartree–Fock atoms in their ground configurations, with fractional fillings.", "search": "A neutral's shapes, conformers and spins were searched with the learned potential OrbMol-v2, and then with DFT. Each ion was relaxed in its likely spins, first in def2-SVP, from the neutral's structure, from forms that the potential proposed and, with up to 8 atoms, from stretched and bent ones. It's the lowest form that any start reached, even if its bonds changed. Other isomers weren't searched for, and may lie lower. For TiF3(NMe3)⁻, a low form with other bonds that the search had passed over was then tried in ωB97M-V. Whatever its spin, such a further form is given only if, with the shared terms, it's over 0.05 eV below the first in ωB97M-V, and below it in another functional too.", "energies": "Differences of single points on those structures, with all electrons and scalar relativity (X2C), in x2c-TZVPPall with diffuse s, p and d functions (on H, x2c-TZVPall with a diffuse s). Each electronic state is the lowest found in ωB97X-D3(BJ), and the other methods start from it. Open shells are unrestricted, and so is a singlet where that was found to lower it. The main method is ωB97M-V, whose VV10 term is added after convergence, and B2GP-PLYP is a double hybrid. Each species has the spin that is lowest in ωB97M-V, unless all three other functionals put another lower. PBE0, and r²SCAN more so, tend to spread a hole or an extra electron too widely, which makes such ions too stable. An anion counts only if it holds its electron, in ωB97M-V and at its own structure, since the energy of one that doesn't depends on the basis.", "shared_terms": "Every method's value includes the same spin–orbit shift, from two-component X2C with Boettger's screening, in a split-valence basis, with 30% exact and 70% non-collinear Slater exchange, whose spin part is scaled where a transition metal's spin would otherwise change. In tests that scaling itself lowered a state by up to 0.14 eV (2% of an ionisation energy), and which states had it isn't recorded. The shift can also miss much of a degenerate level's lowering, which matters most in small radicals of heavy metals. Adiabatic values and thresholds are for 0 K, with the same unscaled zero-point energies. Vertical ones have none. An affinity is positive where the anion lies below the neutral.", "neutrals_whose_search_was_refined_in_PBE0-D3(BJ)_in_dft": ["TiF4(NMe3)", "TiF4", "NMe3"]}, "checks_against_measurements": ["On 24 measured vertical ionisation energies of transition metals' compounds (d⁰ and d¹⁰ halides and oxides, metallocenes and two carbonyls), ωB97M-V is off by a mean of 0.22 eV (2.3%), which passes the limit of 5% that was set beforehand, as do its trends. It had no case like this one, so this counts as unchecked.", "On 23 measured adiabatic ionisation energies of transition metals' compounds (small oxides, carbonyls, Cp compounds and three monofluorides), ωB97M-V is off by a mean of 0.22 eV (2.9%), which passes the limit of 5% that was set beforehand, as do its trends. It had no case like this one, so this counts as unchecked.", "On 36 measured adiabatic electron affinities of transition metals' compounds (mostly oxides and carbonyls, with only two halides), ωB97M-V is off by a mean of 0.20 eV (9.8%), which passes the limit of 12% that was set beforehand, as do its trends. It had no case like this one, so this counts as unchecked.", "On 14 measured vertical detachment energies (two thirds of them of metal halides' closed-shell anions), ωB97M-V is off by a mean of 0.13 eV (2.7%), but that is too few to judge. It gave no value for 1 more. Its mean signed error is -2.0%, and its largest is 0.22 eV. Its differences between related molecules are 17% off, and 5 of the 5 that are clearly not zero have the right sign. The other methods' mean errors are PBE0-D3(BJ) 11.1% on 14, r²SCAN-D4 15.0% on 14, B2GP-PLYP-D3(BJ) 5.4% on 14, CCSD(T) 1.2% on 14.", "On 16 measured thresholds of dissociative ionisation (of halomethanes, three hydrides and three carbonyls), ωB97M-V is off by a mean of 0.25 eV (2.1%), which passes the limit of 3% that was set beforehand, as do its trends. It had no case like this one, so this counts as unchecked.", "Vertical affinities and the other thresholds have no check of their own."], "check_of_the_search": "120 of these molecules, of up to 25 atoms, were drawn at random and calculated again from other starts, with twice the search. Of 63 main-group ones, 59 kept their ionisation energies and adiabatic affinity within 0.05 eV (about 0.5% of an ionisation energy), and in 1 a value changed by over 0.2 eV or only one search found the ion. Of 57 with a transition metal, 54 kept their ionisation energies and adiabatic affinity within 0.05 eV (about 0.5% of an ionisation energy), and in none a value changed by over 0.2 eV or only one search found the ion.", "check_in_a_second_code": "Psi4 1.11 repeated ωB97M-V's single points for 56 small molecules drawn at random, from its own first guess and with no search for the electronic state. Of 99 adiabatic ionisation energies and affinities, 88 agree within 0.02 eV (about 0.2% of an ionisation energy, or 1% of an affinity), and 9 differ by over 0.1 eV. In 8 of those Psi4's total energies are the higher, as they would be if it stopped in a higher state. The median difference is 0.3 meV. ", "doubts": ["For 53 smaller compounds of Ti(IV), ωB97M-V's adiabatic affinities were a median 0.24 eV (14%) above CCSD(T)'s, its covalent bond energies 0.31 eV (8%) below, and its thresholds of attachment 0.37 eV (15%) below. The double hybrid's medians were within about 0.1 eV.", "Some of these results are doubtful; see the notes after them."], "ionisation": {"vertical_ionisation_energy": {"eV": {"ωB97M-V": 10.64, "PBE0-D3(BJ)": 10.43, "r²SCAN-D4": 10.19, "B2GP-PLYP-D3(BJ)": 10.63}, "agreement": "They agree on its sign, and span 0.45 eV (4% of ωB97M-V's).", "of_which_eV": {"spin–orbit": 0.0}}, "adiabatic_ionisation_energy": {"the_ion_is": "loosely held pieces", "eV": {"ωB97M-V": 8.53, "PBE0-D3(BJ)": 8.31, "r²SCAN-D4": 8.26, "B2GP-PLYP-D3(BJ)": 8.57}, "agreement": "They agree on its sign, and span 0.31 eV (4% of ωB97M-V's).", "of_which_eV": {"zero-point": -0.12, "spin–orbit": 0.0}}, "the_ion's_relaxation_from_the_neutral's_structure_in_ωB97M-V_eV": -1.99, "the_orbital_that_is_emptied_in_ωB97M-V": {"percent_on": {"N 2p": 55, "H 1s": 20, "C 2p": 10, "F 2p": 6}, "rms_radius_Å": 1.7, "without_that_electron_it_is_a": "doublet"}, "notes": ["TiF4(NMe3)⁺ has 1 stretched or broken Ti–N bond (3.64 Å). Without the long bond, its pieces are TiF4 (Hirshfeld charge +0.04) and C3H9N (Hirshfeld charge +0.96).", "A spectrum is unlikely to show the adiabatic value, since that form is so unlike the neutral, and a barrier may lie between them."]}, "attachment": {"vertical_electron_affinity": {"eV": {"ωB97M-V": 0.35, "PBE0-D3(BJ)": 0.31, "r²SCAN-D4": 0.28, "B2GP-PLYP-D3(BJ)": 0.2}, "agreement": "They agree on its sign, and span 0.15 eV (43% of ωB97M-V's).", "of_which_eV": {"spin–orbit": 0.01}}, "adiabatic_electron_affinity": {"eV": {"ωB97M-V": 1.29, "PBE0-D3(BJ)": 1.07, "r²SCAN-D4": 0.64, "B2GP-PLYP-D3(BJ)": 1.11}, "agreement": "They agree on its sign, and span 0.65 eV (50% of ωB97M-V's).", "of_which_eV": {"zero-point": 0.1, "spin–orbit": 0.0}}, "anion's_vertical_detachment_energy": {"eV": {"ωB97M-V": 2.1, "PBE0-D3(BJ)": 1.88, "r²SCAN-D4": 1.34, "B2GP-PLYP-D3(BJ)": 1.89}, "agreement": "They agree on its sign, and span 0.76 eV (36% of ωB97M-V's).", "of_which_eV": {"spin–orbit": 0.0}}, "the_ion's_relaxation_from_the_neutral's_structure_in_ωB97M-V_eV": -0.85, "the_extra_electron's_orbital_in_the_relaxed_anion_in_ωB97M-V": {"percent_on": {"Ti 3d": 76, "F 2p": 14, "beyond the free atoms' filled and partly filled shells": 10}, "rms_radius_Å": 1.1, "without_that_electron_it_is_a": "singlet"}}, "breaking": {"a_threshold_is": "The least energy that an electron has to bring, for two parts at rest in their lowest forms. An ion can appear later than that, since no barrier or rate of breaking is calculated, and attachment happens only at the molecule's resonances, which aren't calculated either. A negative threshold means that the step gives out energy. To break a bond into neutrals or an ion pair, an electron usually has to excite the molecule first, which can take several eV more than the energy given. Only the breaks that are listed were calculated, and another, such as one within a ligand or the loss of H2 or HX, may need less.", "breaks": [{"parts": [{"species": "TiF3(NMe3)", "name": "trifluoro(trimethylamine)titanium", "spins": {"TiF3(NMe3)": "doublet", "TiF3(NMe3)⁺": "singlet", "TiF3(NMe3)⁻": "singlet"}, "in_ωB97M-V_eV": {"adiabatic ionisation energy": 6.82, "adiabatic electron affinity": -0.03}}, {"species": "F", "name": "fluorine atom", "spins": {"F": "doublet", "F⁺": "triplet", "F⁻": "singlet"}, "in_ωB97M-V_eV": {"adiabatic ionisation energy": 17.43, "adiabatic electron affinity": 3.34}}], "thresholds": [{"bond dissociation energy at 0 K": "TiF4(NMe3) → TiF3(NMe3) + F", "eV": {"ωB97M-V": 5.25, "PBE0-D3(BJ)": 5.27, "r²SCAN-D4": 5.86, "B2GP-PLYP-D3(BJ)": 5.38}, "agreement": "They agree on its sign, and span 0.61 eV (12% of ωB97M-V's).", "of_which_eV": {"zero-point": -0.13, "spin–orbit": 0.0}}, {"dissociative ionisation": "e⁻ + TiF4(NMe3) → TiF3(NMe3)⁺ + F + 2 e⁻", "eV": {"ωB97M-V": 12.07, "PBE0-D3(BJ)": 11.89, "r²SCAN-D4": 12.07, "B2GP-PLYP-D3(BJ)": 12.0}, "agreement": "They agree on its sign, and span 0.18 eV (1% of ωB97M-V's).", "of_which_eV": {"zero-point": -0.08, "spin–orbit": 0.0}, "dissociation_energy_of_TiF4(NMe3)⁺_into_these_in_ωB97M-V_eV": 3.53}, {"dissociative ionisation": "e⁻ + TiF4(NMe3) → TiF3(NMe3) + F⁺ + 2 e⁻", "eV": {"ωB97M-V": 22.68, "PBE0-D3(BJ)": 22.7, "r²SCAN-D4": 23.38, "B2GP-PLYP-D3(BJ)": 22.74}, "agreement": "They agree on its sign, and span 0.70 eV (3% of ωB97M-V's).", "of_which_eV": {"zero-point": -0.13, "spin–orbit": 0.0}, "dissociation_energy_of_TiF4(NMe3)⁺_into_these_in_ωB97M-V_eV": 14.15}, {"dissociative attachment": "e⁻ + TiF4(NMe3) → TiF3(NMe3)⁻ + F", "eV": {"ωB97M-V": 5.28, "PBE0-D3(BJ)": 5.45, "r²SCAN-D4": 5.86, "B2GP-PLYP-D3(BJ)": 5.67}, "agreement": "They agree on its sign, and span 0.58 eV (11% of ωB97M-V's).", "of_which_eV": {"zero-point": -0.17, "spin–orbit": 0.0}, "dissociation_energy_of_TiF4(NMe3)⁻_into_these_in_ωB97M-V_eV": 6.57}, {"dissociative attachment": "e⁻ + TiF4(NMe3) → TiF3(NMe3) + F⁻", "eV": {"ωB97M-V": 1.91, "PBE0-D3(BJ)": 2.05, "r²SCAN-D4": 2.57, "B2GP-PLYP-D3(BJ)": 2.02}, "agreement": "They agree on its sign, and span 0.66 eV (35% of ωB97M-V's).", "of_which_eV": {"zero-point": -0.13, "spin–orbit": 0.0}, "dissociation_energy_of_TiF4(NMe3)⁻_into_these_in_ωB97M-V_eV": 3.2}, {"ion pair": "e⁻ + TiF4(NMe3) → TiF3(NMe3)⁺ + F⁻ + e⁻", "eV": {"ωB97M-V": 8.73, "PBE0-D3(BJ)": 8.67, "r²SCAN-D4": 8.78, "B2GP-PLYP-D3(BJ)": 8.65}, "agreement": "They agree on its sign, and span 0.13 eV (1% of ωB97M-V's).", "of_which_eV": {"zero-point": -0.08, "spin–orbit": 0.0}}]}, {"parts": [{"species": "TiF4", "name": "titanium tetrafluoride", "spins": {"TiF4": "singlet", "TiF4⁺": "doublet", "TiF4⁻": "doublet"}, "in_ωB97M-V_eV": {"adiabatic ionisation energy": 14.38, "adiabatic electron affinity": 1.76}}, {"species": "NMe3", "name": "trimethylamine", "spins": {"NMe3": "singlet", "NMe3⁺": "doublet"}, "in_ωB97M-V_eV": {"adiabatic ionisation energy": 7.72}, "notes": ["No form of NMe3⁻ was found that holds its electron and lies less than 1 eV above NMe3, in ωB97X-D3(BJ) and without zero-point energy."]}], "thresholds": [{"bond dissociation energy at 0 K": "TiF4(NMe3) → TiF4 + NMe3", "eV": {"ωB97M-V": 0.96, "PBE0-D3(BJ)": 0.9, "r²SCAN-D4": 0.96, "B2GP-PLYP-D3(BJ)": 1.04}, "agreement": "They agree on its sign, and span 0.14 eV (15% of ωB97M-V's).", "of_which_eV": {"zero-point": -0.1, "spin–orbit": 0.0}}, {"dissociative ionisation": "e⁻ + TiF4(NMe3) → TiF4⁺ + NMe3 + 2 e⁻", "eV": {"ωB97M-V": 15.34, "PBE0-D3(BJ)": 15.21, "r²SCAN-D4": 15.28, "B2GP-PLYP-D3(BJ)": 15.44}, "agreement": "They agree on its sign, and span 0.23 eV (1% of ωB97M-V's).", "of_which_eV": {"zero-point": -0.14, "spin–orbit": 0.0}, "dissociation_energy_of_TiF4(NMe3)⁺_into_these_in_ωB97M-V_eV": 6.81}, {"dissociative ionisation": "e⁻ + TiF4(NMe3) → TiF4 + NMe3⁺ + 2 e⁻", "eV": {"ωB97M-V": 8.69, "PBE0-D3(BJ)": 8.46, "r²SCAN-D4": 8.43, "B2GP-PLYP-D3(BJ)": 8.74}, "agreement": "They agree on its sign, and span 0.31 eV (4% of ωB97M-V's).", "of_which_eV": {"zero-point": -0.15, "spin–orbit": 0.0}, "dissociation_energy_of_TiF4(NMe3)⁺_into_these_in_ωB97M-V_eV": 0.16}, {"dissociative attachment": "e⁻ + TiF4(NMe3) → TiF4⁻ + NMe3", "eV": {"ωB97M-V": -0.79, "PBE0-D3(BJ)": -0.67, "r²SCAN-D4": -0.19, "B2GP-PLYP-D3(BJ)": -0.59}, "agreement": "They agree on its sign, and span 0.60 eV (76% of ωB97M-V's).", "of_which_eV": {"zero-point": -0.16, "spin–orbit": 0.0}, "dissociation_energy_of_TiF4(NMe3)⁻_into_these_in_ωB97M-V_eV": 0.49}, {"ion pair": "e⁻ + TiF4(NMe3) → TiF4⁻ + NMe3⁺ + e⁻", "eV": {"ωB97M-V": 6.93, "PBE0-D3(BJ)": 6.89, "r²SCAN-D4": 7.28, "B2GP-PLYP-D3(BJ)": 7.11}, "agreement": "They agree on its sign, and span 0.39 eV (6% of ωB97M-V's).", "of_which_eV": {"zero-point": -0.21, "spin–orbit": 0.0}}]}], "notes": ["In ωB97M-V the lowest dissociative ionisation here is e⁻ + TiF4(NMe3) → TiF4 + NMe3⁺ + 2 e⁻, at 8.69 eV. It's the lowest in the other methods too.", "In ωB97M-V the lowest dissociative attachment here is e⁻ + TiF4(NMe3) → TiF4⁻ + NMe3, at -0.79 eV. It's the lowest in the other methods too."]}, "structures": [{"species": "TiF4(NMe3)", "spin": "singlet", "in_ωB97X-D3(BJ)": {"parts": [{"part": "Ti", "count": 1, "Hirshfeld_charge_e": 0.68}, {"part": "F", "count": 4, "distances_Å": {"Ti–F": 1.773}, "Hirshfeld_charge_e": -0.23}, {"part": "NMe3", "count": 1, "distances_Å": {"Ti–N": 2.304}, "Hirshfeld_charge_e": 0.26}], "angles_degrees": {"F–Ti–F": [98, 118], "F–Ti–N": [82, 180]}, "zero_point_energy_eV": 3.657, "atoms_Å": "Ti 0.000 0.000 0.000; F 1.509 0.680 -0.634; F -0.837 -1.234 -0.958; F -0.963 0.986 1.114; F 0.719 -1.084 1.198; C -0.541 2.798 -1.256; N -0.927 1.411 -1.568; C -0.426 1.040 -2.903; C -2.393 1.277 -1.528; H -0.971 3.497 -1.995; H 0.553 2.886 -1.272; H -0.907 3.062 -0.255; H 0.668 1.134 -2.921; H -0.701 -0.001 -3.120; H -0.859 1.698 -3.678; H -2.756 1.540 -0.525; H -2.866 1.945 -2.270; H -2.671 0.238 -1.749"}}, {"species": "TiF4(NMe3)⁺", "spin": "doublet", "⟨S²⟩_in_ωB97M-V": 0.75, "starts_relaxed": {"by the learned potential": 23, "by DFT": 3}, "in_ωB97X-D3(BJ)": {"parts": [{"part": "Ti", "count": 1, "Hirshfeld_charge_e": 0.84, "Hirshfeld_spin": 0.01}, {"part": "F", "count": 3, "distances_Å": {"Ti–F": 1.75}, "Hirshfeld_charge_e": -0.21, "Hirshfeld_spin": 0.0}, {"part": "F", "count": 1, "distances_Å": {"Ti–F": 1.726}, "Hirshfeld_charge_e": -0.18, "Hirshfeld_spin": 0.0}, {"part": "NMe3", "count": 1, "distances_Å": {"Ti–N": 3.639}, "Hirshfeld_charge_e": 0.96, "Hirshfeld_spin": 0.99}], "angles_degrees": {"F–Ti–F": [105, 114], "F–Ti–N": [66, 67, 179]}, "zero_point_energy_eV": 3.541, "atoms_Å": "Ti 0.000 0.000 0.000; F 1.008 1.049 -0.973; F -1.180 -0.647 -1.118; F -0.905 1.082 1.038; F 0.880 -1.212 0.857; C -1.139 3.659 -1.064; N -1.827 2.602 -1.770; C -1.329 2.145 -3.047; C -3.087 2.103 -1.269; H -1.229 4.588 -1.659; H -0.069 3.406 -0.992; H -1.576 3.803 -0.070; H -0.324 2.543 -3.231; H -1.323 1.043 -3.057; H -2.026 2.487 -3.834; H -2.971 1.837 -0.206; H -3.833 2.917 -1.334; H -3.417 1.238 -1.855"}}, {"species": "TiF4(NMe3)⁻", "spin": "doublet", "⟨S²⟩_in_ωB97M-V": 0.75, "starts_relaxed": {"by the learned potential": 23, "by DFT": 2}, "in_ωB97X-D3(BJ)": {"parts": [{"part": "Ti", "count": 1, "Hirshfeld_charge_e": 0.39, "Hirshfeld_spin": 0.89}, {"part": "F", "count": 2, "distances_Å": {"Ti–F": 1.896}, "Hirshfeld_charge_e": -0.35, "Hirshfeld_spin": 0.02}, {"part": "F", "count": 1, "distances_Å": {"Ti–F": 1.883}, "Hirshfeld_charge_e": -0.34, "Hirshfeld_spin": 0.01}, {"part": "F", "count": 1, "distances_Å": {"Ti–F": 1.892}, "Hirshfeld_charge_e": -0.39, "Hirshfeld_spin": 0.03}, {"part": "NMe3", "count": 1, "distances_Å": {"Ti–N": 2.413}, "Hirshfeld_charge_e": 0.03, "Hirshfeld_spin": 0.02}], "angles_degrees": {"F–Ti–F": [95, 101, 102, 107, 122, 123], "F–Ti–N": [81, 175]}, "zero_point_energy_eV": 3.559, "atoms_Å": "Ti 0.000 0.000 0.000; F 1.577 0.889 -0.565; F -0.918 -1.259 -1.057; F -0.923 1.175 1.172; F 0.707 -1.285 1.195; C -0.580 2.855 -1.307; N -0.971 1.486 -1.633; C -0.453 1.092 -2.939; C -2.420 1.328 -1.565; H -1.003 3.581 -2.035; H 0.517 2.922 -1.311; H -0.935 3.094 -0.295; H 0.644 1.168 -2.922; H -0.728 0.045 -3.132; H -0.855 1.736 -3.752; H -2.755 1.574 -0.547; H -2.939 1.988 -2.294; H -2.676 0.280 -1.773"}}], "notes_on_the_results": {"doubts": ["The methods disagree on the spin of TiF3(NMe3)⁻: the triplet is lower in PBE0-D3(BJ) and B2GP-PLYP-D3(BJ), by up to 0.07 eV. The relaxed TiF3(NMe3)⁻ is taken as the singlet in every method.", "In ωB97M-V, TiF3(NMe3)⁻ is a mixture of spins (⟨S²⟩ is 0.20, against 0.00 for a pure singlet), and no energy is corrected for that."]}, "run_times": ["ωB97X-D3(BJ) relaxations of a neutral species, with its vibrations, and its single points in four functionals and with spin–orbit coupling, and its ions at that structure, its Hartree–Fock orbitals and its dipole in small fields, in PySCF, 2 runs (17 to 18 atoms): 1,475 to 1,564 s each on 8 vCPUs (AMD EPYC, Intel Xeon).", "search over the ions' shapes, conformers and spins, with the learned potential OrbMol-v2, 4 runs (5 to 18 atoms): 18 to 63 s each on 4 vCPUs (AMD EPYC, Intel Xeon).", "ωB97X-D3(BJ) relaxations of a cation, with its vibrations, and its single points in four functionals and with spin–orbit coupling, in PySCF, 2 runs (17 to 18 atoms): 1,128 to 1,332 s each on 8 vCPUs (AMD EPYC, Intel Xeon).", "ωB97X-D3(BJ) relaxations of an anion, with its vibrations, and its single points in four functionals and with spin–orbit coupling, in PySCF, 3 runs (17 to 18 atoms): 873 to 4,573 s each on 8 vCPUs (AMD EPYC).", "search over shapes, conformers and spins, with the learned potential OrbMol-v2 (17 atoms): 51 s on 4 vCPUs (AMD EPYC).", "ωB97X-D3(BJ) relaxations of a neutral species, with its vibrations, and its single points in four functionals and with spin–orbit coupling, and its ions at that structure, its Hartree–Fock orbitals and its dipole in small fields, in PySCF, 3 runs (1 to 13 atoms): 14 to 667 s each on 4 vCPUs (AMD EPYC).", "ωB97X-D3(BJ) relaxations of a cation, with its vibrations, and its single points in four functionals and with spin–orbit coupling, in PySCF, 3 runs (1 to 13 atoms): 10 to 515 s each on 4 vCPUs (AMD EPYC).", "ωB97X-D3(BJ) relaxations of an anion, with its vibrations, and its single points in four functionals and with spin–orbit coupling, in PySCF, 2 runs (1 to 5 atoms): 13 to 554 s each on 4 vCPUs (AMD EPYC).", "ωB97X-D3(BJ) relaxations of an anion, in PySCF (13 atoms): 129 s on 4 vCPUs (AMD EPYC)."]}